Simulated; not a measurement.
{"formula": "ZrRh4Zn2Si", "space_group": "P4/mmm", "property": "orbital make-up of the electronic states", "method": {"name": "r²SCAN, with Löwdin's projections of the states", "program": "our DFT code", "known_error": "In our tests on 61 crystals, our DFT code and VASP agreed within 0.05 eV on a centre and 1 point on a share nine times in ten, but another choice of orbitals often changes a share by 10 to 60% of itself, and typically moves a centre by 0.1 eV, or by 0.3 for an early metal's d and 0.7 for a metal's p."}, "notes": ["Our DFT code projects the states on free atoms' orbitals, made orthogonal by Löwdin's method, and our own script averages over energy, so counts and shares are approximate.", "A shell's centre is the mean energy of the middle 80% of its filled states, over all its element's atoms, and its marks are the means around their 10% and 90% points. Its count includes its share of the bonds, so a formally empty shell has one too.", "In our tests against measurement (in arXiv:1505.05245 and arXiv:2007.11150), r²SCAN put the d states of Zn and Cd 1.6 to 3.2 eV too high.", "Energies are from the Fermi level, and states are counted down to −12 eV, or −17 for Zr 4d, Zn 3d and Si 3p. A shell may have gaps between its marks, so its centre is a mean and needn't be a level. Weight in a distant band can pull a mark far out, and the centre too.", "Densities of states are of both spins, and are converged to about 5%, except beside narrow peaks and in dips. Those at the Fermi level are averaged over about 0.1 eV, so beside a steep edge they take in its tail.", "The rest of the states lies in shells that aren't named, such as most elements' outer s, or in no orbital, as between the atoms. Most metals' empty p shells aren't projected on, so their neighbours' counts and shares take in part of that weight."], "values": {"filled_shells": {"Zr 4d": {"electrons_per_atom": 3.0, "centre_eV": -3.34, "lower_mark_eV": -6.1, "upper_mark_eV": -1.2}, "Rh 4d": {"electrons_per_atom": 8.5, "centre_eV": -3.08, "lower_mark_eV": -5.5, "upper_mark_eV": -1.4}, "Zn 3d": {"electrons_per_atom": 10.0, "centre_eV": -7.6, "lower_mark_eV": -7.8, "upper_mark_eV": -6.7}, "Si 3p": {"electrons_per_atom": 2.9, "centre_eV": -4.8, "lower_mark_eV": -7.6, "upper_mark_eV": -1.6}}, "states_at_the_fermi_level_per_eV_per_atom": 0.19, "mean_states_per_eV_per_atom_in_ranges_from_the_fermi_level": {"−1.5 to 0 eV": 0.41, "−0.3 to 0 eV": 0.2, "0 to 0.3 eV": 0.22, "0 to 1.5 eV": 0.48}, "shares_at_the_fermi_level_percent": {"Rh 4d": 49, "Zr 4d": 13, "Si 3p": 9, "Zn 3d": 1, "the rest": 29}, "states_at_the_fermi_level_per_eV_per_atom_of_its_element": {"Zr 4d": 0.2, "Rh 4d": 0.19, "Zn 3d": 0.005, "Si 3p": 0.13}}, "structure": {"cell": {"a": 4.18, "c": 6.424}, "sites": [["Zr", "1a", 0, 0, 0], ["Rh", "4i", 0, 0.5, 0.2736], ["Zn", "1b", 0, 0, 0.5], ["Zn", "1c", 0.5, 0.5, 0], ["Si", "1d", 0.5, 0.5, 0.5]], "relaxed_in": "r²SCAN", "starting_structure": "a calculated one from the Open Quantum Materials Database"}, "ground_state": {"method": "r²SCAN", "program": "our DFT code", "energy_above_hull_meV_per_atom": 0, "magnetic_order": "none"}, "notes_on_the_results": {"notes": ["Within 1.5 eV of the Fermi level the density of states, per eV and atom and averaged over about 0.1 eV, is highest (1.07) at the lower end of that range. Within 1.5 eV of the Fermi level it is lowest (0.18) at −0.35 eV."]}, "run_times": {"this_property": ["Our DFT code, r²SCAN single point with density of states (8 atoms, 486 k-points, 2,560-point k-mesh for the density of states): 14 s on 16 vCPUs (AMD EPYC)."]}}